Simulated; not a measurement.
{"formula": "Sr4V2O4(Se2O5)(SeO3)4", "space_group": "Fdd2", "property": "elastic stiffness", "method": {"name": "r²SCAN, from the stresses under small strains with the atoms relaxed, at 0 K", "program": "dft", "known_error": "In our tests of r²SCAN on semiconductors and insulators without moments, the bulk modulus was typically 6% from the measured one (167 crystals), and the shear modulus 4%, mostly too high (57)."}, "notes": ["The remaining notes are on the crystal's structure and ground state.", "In our tests on thirteen oxides of pentavalent V, the gap in r²SCAN was from 13% narrower than the measured one to 30% wider, and more often wider."], "caution": "Some of these results are doubtful; see the notes after them.", "values": {"bulk_modulus_GPa": null, "shear_modulus_GPa": null, "young_modulus_GPa": null, "poisson_ratio": null, "elastically_stable": null, "elastic_constants_GPa": null, "density_g_per_cm3": 4.22}, "structure": {"cell": {"a": 12.15, "b": 25.342, "c": 12.896}, "sites": [["Sr", "16b", 0.1076, 0.2142, 0], ["Sr", "16b", 0.1209, 0.3775, 0.9769], ["V", "16b", 0.1072, 0.1303, 0.2554], ["Se", "16b", 0.0992, 0.0617, 0.9579], ["Se", "16b", 0.1082, 0.4497, 0.7235], ["Se", "16b", 0.1233, 0.0235, 0.507], ["O", "8a", 0, 0, 0.44], ["O", "16b", 0.0156, 0.4236, 0.5312], ["O", "16b", 0.0339, 0.4056, 0.7978], ["O", "16b", 0.0388, 0.2131, 0.5551], ["O", "16b", 0.0474, 0.0524, 0.8367], ["O", "16b", 0.0585, 0.165, 0.1596], ["O", "16b", 0.0696, 0.0504, 0.6146], ["O", "16b", 0.0703, 0.1546, 0.3978], ["O", "16b", 0.0768, 0.2166, 0.802], ["O", "16b", 0.0808, 0.3279, 0.46], ["O", "16b", 0.0871, 0.3706, 0.1891]], "relaxed_in": "r²SCAN", "starting_structure": "a measured one from the Crystallography Open Database"}, "ground_state": {"method": "r²SCAN", "program": "dft", "energy_above_hull_meV_per_atom": 0, "magnetic_order": "none"}, "notes_on_the_results": {"notes": ["A strain of about 1% moves atoms by up to 0.49 Å, too far for the stresses to be taken as linear in it, so there are no reliable elastic constants. The crystal is very soft along that motion, or unstable. Atoms of the site O7, counting that element's sites in the structure's order, move furthest, one of them roughly along [012], under the strain ε₁ = −1%, ε₄ = −1.5% (x along a and y in the plane of a and b).", "A linear fit to the stresses all the same gives, in GPa, C₁₁ = 85.7, C₁₂ = 23.8, C₁₃ = 24.9, C₂₂ = 44.8, C₂₃ = 14.5, C₃₃ = 49.1, C₄₄ = 1.6, C₅₅ = −8.3, C₆₆ = 28.5 (atoms relaxed under strains of about 1%, x along a and y in the plane of a and b). By those the crystal would be mechanically unstable, but such a fit can't show that it is. These numbers may be far off, and don't count as results."]}, "run_times": {"this_property": ["r²SCAN relaxation in a fixed cell for the elastic constants (66 atoms, 32 k-points, 10 steps): 12 s on one H100 GPU.", "r²SCAN relaxation in a fixed cell for the elastic constants, 5 runs (66 atoms, 32 k-points): from 2.9 min (8 steps) to 5.8 min (11 steps) on 16 vCPUs, summing to 23 min.", "Together these used 6.1 vCPU-hours and 12 s of an H100."]}}